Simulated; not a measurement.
{"formula": "AgMoBrCl6", "space_group": "P1", "property": "electric field gradients and quadrupole couplings", "method": {"name": "r²SCAN+rVV10", "program": "dft", "known_error": "In our tests on 74 crystals, 83 quadrupole couplings of various elements lay typically 10% from the measured ones, and within 25% four times in five, though small ones can be far off."}, "notes": ["The gradients are for atoms at rest. Vzz is the tensor's principal value of largest size. A coupling is the size of eQVzz/h, for the isotope's tabulated quadrupole moment Q (Stone, IAEA, INDC(NDS)-0833, 2021). A site's number counts its element's sites in the structure's order.", "The remaining notes are on the crystal's structure and ground state.", "r²SCAN+rVV10 puts Cu's and Ag's filled d levels too high, so such a compound's gap is typically 1 to 2 eV too narrow, and can close."], "caution": "Some of these results are doubtful; see the notes after them.", "structure": {"cell": {"a": 6.232, "b": 6.383, "c": 8.05, "alpha": 62.76, "beta": 64.01, "gamma": 67}, "sites": [["Ag", "1a", 0, 0, 0], ["Mo", "1a", 0.6774, 0.1142, 0.5756], ["Br", "1a", 0.2786, 0.6845, 0.1881], ["Cl", "1a", 0.0854, 0.9591, 0.5014], ["Cl", "1a", 0.2415, 0.2818, 0.6769], ["Cl", "1a", 0.645, 0.1217, 0.2978], ["Cl", "1a", 0.6039, 0.7373, 0.7382], ["Cl", "1a", 0.6456, 0.1287, 0.8754], ["Cl", "1a", 0.7257, 0.5016, 0.4067]], "relaxed_in": "r²SCAN+rVV10", "starting_structure": "a calculated one from the Alexandria database"}, "values": {"sites": {"Ag": {"Vzz_1e21_V_per_m2": -7.44, "asymmetry": 0.8}, "Mo": {"Vzz_1e21_V_per_m2": 3.56, "asymmetry": 0.88, "isotope": "95Mo", "quadrupole_coupling_size_MHz": 1.89, "highest_NQR_line_MHz": 0.511}, "Br": {"Vzz_1e21_V_per_m2": 19.8, "asymmetry": 0.83, "isotope": "79Br", "quadrupole_coupling_size_MHz": 148, "highest_NQR_line_MHz": 82.1}, "Cl1": {"Vzz_1e21_V_per_m2": -8.0, "asymmetry": 0.86, "Vzz_axis": "at 89° to its shortest bond (to Mo)", "isotope": "35Cl", "quadrupole_coupling_size_MHz": 15.8, "highest_NQR_line_MHz": 8.82}, "Cl2": {"Vzz_1e21_V_per_m2": 10.6, "asymmetry": 0.84, "Vzz_axis": "at 15° to its shortest bond (to Mo)", "isotope": "35Cl", "quadrupole_coupling_size_MHz": 21.0, "highest_NQR_line_MHz": 11.7}, "Cl3": {"Vzz_1e21_V_per_m2": 12.4, "asymmetry": 0.8, "Vzz_axis": "at 24° to its shortest bond (to Mo)", "isotope": "35Cl", "quadrupole_coupling_size_MHz": 24.5, "highest_NQR_line_MHz": 13.5}, "Cl4": {"Vzz_1e21_V_per_m2": 6.17, "asymmetry": 0.95, "Vzz_axis": "towards a neighbouring Mo", "isotope": "35Cl", "quadrupole_coupling_size_MHz": 12.2, "highest_NQR_line_MHz": 6.96}, "Cl5": {"Vzz_1e21_V_per_m2": 12.7, "asymmetry": 0.22, "Vzz_axis": "at 17° to its shortest bond (to Mo)", "isotope": "35Cl", "quadrupole_coupling_size_MHz": 25.0, "highest_NQR_line_MHz": 12.6}, "Cl6": {"Vzz_1e21_V_per_m2": 7.41, "asymmetry": 0.35, "Vzz_axis": "towards a neighbouring Mo", "isotope": "35Cl", "quadrupole_coupling_size_MHz": 14.6, "highest_NQR_line_MHz": 7.47}}}, "ground_state": {"method": "r²SCAN+rVV10", "program": "dft", "energy_above_hull_meV_per_atom": 84, "magnetic_order": "none"}, "notes_on_the_results": {"notes": ["By Löwdin's projections, Cl2's p orbital along the axis of Vzz holds 1.68 electrons, and the two across it 1.84 each on average; Cl3's p orbital along the axis of Vzz holds 1.64 electrons, and the two across it 1.82 each on average; Cl5's p orbital along the axis of Vzz holds 1.66 electrons, and the two across it 1.85 each on average. These counts move charge from anions to cations, so they compare only between sites with like neighbours, and to about 0.03 electron. In our tests an imbalance of under 0.2 electron followed the gradient poorly.", "Where the asymmetry is near 1, Vzz's sign and axis say little.", "The remaining notes are on the crystal's structure and ground state.", "The crystal's relaxation moved far from the starting structure."]}, "run_times": {"this_property": ["r²SCAN+rVV10 single point with electric field gradients (9 atoms, 180 k-points): 24 s on 16 vCPUs (Intel Xeon).", "r²SCAN+rVV10 single point (9 atoms, 180 k-points): 36 s on 16 vCPUs (Intel Xeon).", "Together these used 16 vCPU-minutes."]}}